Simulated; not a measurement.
{"step": "SiCl3CH3* → SiCl2CH3* + Cl*", "face": "tetragonal MoSi₂(112)", "about": "Part of a network of reactions for the thermal atomic layer deposition of MoSi2 on itself. The slab was cut from the crystal at rev-vdW-DF2's lattice (a = 3.215, c = 7.867 Å), and is 8.3 Å thick, with its lowest 57% of atoms held and Si outermost. In rev-vdW-DF2 it had the lowest surface energy of 19 endings of 9 low-index faces that aren't polar, each in its smallest cell, at chemical potentials midway between those of the film's equilibria with its two neighbouring solids. In rev-vdW-DF2's tests of this slab with Cl, CO and an adatom, a finer k-mesh than the energies' moved an energy of adsorption by up to 0.02 eV (1.8%), a wider cell (where the site was the same) by 0.03 eV (2.3%), and more held layers by 0.09 eV (7.4%), where the percentages are of those energies' mean size. Its outer atoms shift off their symmetric places, in patterns that lie within 0.02 eV a cell of one another. The film is taken to be this form of the crystal, though it may grow in another, or be amorphous.", "method": "Plane-wave PAW DFT in our DFT code. rev-vdW-DF2 made the structures and vibrations, from starts that learned potentials proposed, and r²SCAN+rVV10, optB88-vdW and RPBE are single points on those structures. optB88-vdW is close kin to rev-vdW-DF2, so their agreement shows little, and RPBE has no dispersion, so it binds large fragments too weakly. A star marks what is adsorbed. Each fragment is alone in its cell on a clean face, where a film that grows is crowded and rough. Energies are electronic, with no zero-point energy unless they say so. The slab is Mo24Si60, with its lowest 48 atoms held, in a cell of 1.24 nm² by 27.5 Å, with a dipole correction. Its k-mesh is 2×2 shifted for structures and 3×3 for energies, which are extrapolated from a Gaussian smearing of 0.2 eV. Each energy had a search for lower electronic states. rev-vdW-DF2's also tested for a magnet, and the other methods have spin only where it found one. Wavenumbers are with the slab held still, so by the reduced mass the stretch of a bond to one of its atoms is too low, by up to about half where that atom is much the lighter. Reactants and products are each at their lowest found, and apart, from runs that aren't among those timed here. For a metal complex that any cycle doses, a whole silane, H2, O2, O3 and N2O, that is only among the forms in which it lands from the gas. Free molecules and solids were relaxed in rev-vdW-DF2 too, in cells and meshes of their own, and each method has one cutoff for them and the slab. Atoms count as bonded within 1.22 times the sum of their covalent radii plus 0.1 Å, and hollows of different stacking aren't told apart.", "search": "The learned potential PET-MAD began 18 scans and 40 guesses with the bonds half made, and refined the lowest, which it also tried at 24 other places. Another learned potential climbed from 32 copies of the lowest tops. DFT tried 4 of the lowest paths, and a lower one may exist. Moves between sites and conformers are taken to be faster than the step. One calculator jumped between all these structures, which is the likely cause of any warning on its trajectory's energy.", "known_errors": ["Against 15 barriers of small molecules on Ru, Rh, Ir and NiAl, derived from measurements (three are those of functionals that match molecular beams, one of them RPBE), the mean absolute error was 0.41 eV (46% of the mean size) in rev-vdW-DF2, 0.50 (55%) in r²SCAN+rVV10, 0.35 (39%) in optB88-vdW and 0.16 (18%) in RPBE. On average rev-vdW-DF2 put the 7 from the gas 0.56 eV (77%) too low, the 5 splittings on the surface 0.29 eV (31%) too low and the 3 recombinations 0.28 eV (22%) too high. In rev-vdW-DF2, 29 differences between them of over 0.2 eV (0.87 on average) were 58% off, and 86% had the right sign. So rev-vdW-DF2 missed our pass mark (0.2 eV and 25%, with differences under 50% off and 85% right in sign). RPBE met it. Trends between faces are barely tested. No measured case had a halogen, a precursor or a large ligand, or was on Mo or a silicide.", "A random 162 steps were searched again on PET-MAD alone, about three times as hard and from another seed. In rev-vdW-DF2 its top was over 0.1 eV lower (about 14% of a typical barrier) in 24, and that much higher in 11. Only 10 of the lower ones were converged saddles that lead to the products, and those were at most 0.5 eV lower.", "As a test of the program alone, VASP made r²SCAN+rVV10 single points on the same structures for 1099 steps of smaller fragments without spin. Its barriers differed from our DFT code's by a mean 0.004 eV (0.6% of their mean size), and by at most 0.03."], "outcome": "The top is a saddle that was converged on DFT's forces, with a negative curvature along its mode. DFT relaxations from its two sides gave the structures before and after it. Those could stop at 0.05 eV/Å, so either may be a shelf and no true minimum.", "top_above_the_reactants_eV": {"rev-vdW-DF2": 0.75, "r²SCAN+rVV10": 0.93, "optB88-vdW": 0.76, "RPBE": 1.0, "range": "0.25 eV, 29% of their mean size (0.18 eV without RPBE)"}, "top_above_the_free_molecule_eV": {"rev-vdW-DF2": 0.31, "r²SCAN+rVV10": 0.47, "optB88-vdW": 0.22, "RPBE": 1.21, "range": "0.99 eV, 179% of their mean size (0.25 eV without RPBE)", "signs": "agree"}, "reaction_energy_eV": {"rev-vdW-DF2": -1.26, "r²SCAN+rVV10": -1.36, "optB88-vdW": -1.27, "RPBE": -1.17, "range": "0.19 eV, 15% of their mean size (0.10 eV without RPBE)", "signs": "agree"}, "rates": {"about": "By transition-state theory, at kT/h over the highest in free energy of the top and the two sides, with no tunnelling, diffusion or count of equivalent paths. Where two fragments meet, a constant is per site, and is to be multiplied by both coverages. The adsorbate's atoms vibrate harmonically on a rigid slab, with imaginary modes and those under 50 cm⁻¹ raised to that, which understates the entropy of what is loosely bound.", "°C": [200, 300, 400], "forward": {"rev-vdW-DF2_zero_point_change_to_the_top_eV": -0.02, "rev-vdW-DF2_prefactor_over_the_top_at_300_°C_per_s": "1.2e+12", "log10_rate_constant_per_s": {"rev-vdW-DF2": [4.3, 5.7, 6.6], "r²SCAN+rVV10": [2.4, 4.1, 5.3], "optB88-vdW": [4.2, 5.6, 6.6], "RPBE": [1.7, 3.5, 4.8], "range": [2.6, 2.2, 1.8], "range_without_RPBE": [1.9, 1.6, 1.3]}}, "backward": {"rev-vdW-DF2_zero_point_change_to_the_top_eV": -0.01, "rev-vdW-DF2_prefactor_over_the_top_at_300_°C_per_s": "2.2e+12", "log10_rate_constant_per_s": {"rev-vdW-DF2": [-9.0, -5.3, -2.7], "r²SCAN+rVV10": [-11.9, -7.7, -4.7], "optB88-vdW": [-9.2, -5.5, -2.8], "RPBE": [-10.7, -6.6, -3.8], "range": [2.9, 2.4, 2.0], "range_without_RPBE": [2.9, 2.4, 2.0]}}, "from_the_gas": {"about": "Of an ideal gas that is trapped at every collision, and then either leaves or takes this step, on 15 sites a nm².", "collisions_per_site_and_s_at_10_Pa": [6600.0, 6000.0, 5500.0], "log10_chance_per_collision": {"rev-vdW-DF2": [-7.7, -7.0, -6.4], "r²SCAN+rVV10": [-9.4, -8.3, -7.6], "optB88-vdW": [-6.7, -6.1, -5.7], "RPBE": [-17.3, -14.8, -13.1], "range": [10.6, 8.7, 7.4], "range_without_RPBE": [2.7, 2.2, 1.9]}}}, "in_rev-vdW-DF2": {"apart": {"SiCl3CH3*": "no bond to the slab", "SiCl2CH3*": "Si to 1 Si", "Cl*": "Cl to 1 Si"}, "along_the_path": {"before": {"eV_against_the_top_on_the_structures_mesh": -0.76, "parting_Si5–Cl7_Å": 2.06, "bonded": "no bond to the slab"}, "top": {"eV_against_the_top_on_the_structures_mesh": 0.0, "parting_Si5–Cl7_Å": 2.19, "bonded": "Si to 1 Si"}, "after": {"eV_against_the_top_on_the_structures_mesh": -1.23, "parting_Si5–Cl7_Å": 3.75, "bonded": "Si to 1 Si; Cl to 1 Si"}}, "at_the_top": {"bonds_to_the_slab_Å": {"Si5–Si(s)": [2.68]}, "own_bonds_Å": {"C1–H2": 1.1, "C1–H3": 1.1, "C1–H4": 1.1, "C1–Si5": 1.88, "Si5–Cl6": 2.12, "Si5–Cl7": 2.19, "Si5–Cl8": 2.17}, "bader_charge_e": -0.32, "bader_charges_e": {"C1": -0.7, "H2": 0.02, "H3": 0.01, "H4": 0.05, "Si5": 2.45, "Cl6": -0.73, "Cl7": -0.7, "Cl8": -0.71}, "work_function_eV": {"clean": 4.58, "with_it": 5.49}, "largest_move_of_a_slab_atom_Å": 0.3, "wavenumbers_cm-1": "80i 19 24 30 65 86 111 155 178 207 224 228 316 410 434 693 785 791 1223 1385 1399 2942 3022 3037", "structure_Å": "C1 0.00 0.00 2.94; H2 1.05 -0.02 2.61; H3 -0.56 0.68 2.27; H4 -0.05 0.37 3.97; Si5 -0.72 -1.73 2.85; Cl6 -1.07 -2.27 4.86; Cl7 -2.88 -1.56 2.47; Cl8 0.81 -3.24 2.59; Si(s) -0.59 -1.87 0.18"}}, "notes": ["SiCl3CH3* is taken as it lands from the gas, with no full bond from its Si to the slab. A form with one may be much lower, and may be the one in which it lands on another face.", "In RPBE the reactant lies above the free molecule at this structure, so that method's rates here mean little."], "run_times": ["a search for a fragment's poses with the learned potential PET-MAD (92 atoms): 495 s on 16 vCPUs (AMD EPYC).", "a search for a step's saddles with the learned potential PET-MAD (92 atoms): 696 s on 16 vCPUs (AMD EPYC).", "rev-vdW-DF2 search for a saddle and its ends in our DFT code, with the learned potential PET-MAD choosing the steps, 2 runs (92 atoms): 725 to 1,252 s each on 16 vCPUs (AMD EPYC).", "rev-vdW-DF2 relaxation of a slab in our DFT code (84 atoms): 23 s on 16 vCPUs (AMD EPYC).", "rev-vdW-DF2 single point on a slab in our DFT code, with a search for lower electronic states, 3 runs (84 to 92 atoms): 18 to 430 s each on 16 vCPUs (AMD EPYC).", "r²SCAN+rVV10 single point on a slab in our DFT code, with a search for lower electronic states, 2 runs (84 to 92 atoms): 123 to 171 s each on 16 vCPUs (AMD EPYC).", "optB88-vdW single point on a slab in our DFT code, with a search for lower electronic states, 2 runs (84 to 92 atoms): 34 to 73 s each on 16 vCPUs (AMD EPYC).", "RPBE single point on a slab in our DFT code, with a search for lower electronic states, 2 runs (84 to 92 atoms): 23 to 53 s each on 16 vCPUs (AMD EPYC).", "searches for saddles and their ends with a learned potential, and not DFT (92 atoms): 18 s on one shared H100.", "rev-vdW-DF2 force constants of an adsorbate by finite differences in our DFT code, 2 runs (92 atoms): 385 to 434 s each on 16 vCPUs (AMD EPYC)."]}